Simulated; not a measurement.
{"formula": "HoFe4Al8", "space_group": "I4/mmm", "property": "orbital make-up of the electronic states", "method": {"name": "r²SCAN, with Löwdin's projections of the states", "program": "our DFT code", "known_error": "In our tests on 61 crystals, our DFT code and VASP agreed within 0.05 eV on a centre and 1 point on a share nine times in ten, but another choice of orbitals often changes a share by 10 to 60% of itself, and typically moves a centre by 0.1 eV, or by 0.3 for an early metal's d and 0.7 for a metal's p."}, "notes": ["Our DFT code projects the states on free atoms' orbitals, made orthogonal by Löwdin's method, and our own script averages over energy, so counts and shares are approximate.", "A shell's centre is the mean energy of the middle 80% of its filled states, over all its element's atoms, and its marks are the means around their 10% and 90% points. Its count includes its share of the bonds, so a formally empty shell has one too.", "Energies are from the Fermi level, and states are counted down to −12 eV, or −17 for Ho 5d and Al 3p. A shell may have gaps between its marks, so its centre is a mean and needn't be a level. Weight in a distant band can pull a mark far out, and the centre too.", "Densities of states are of both spins, and are converged to about 5%, except beside narrow peaks and in dips. Those at the Fermi level are averaged over about 0.1 eV, so beside a steep edge they take in its tail.", "The rest of the states lies in shells that aren't named, such as most elements' outer s, or in no orbital, as between the atoms. Most metals' empty p shells aren't projected on, so their neighbours' counts and shares take in part of that weight.", "The d shell of Ho is wide enough to take in part of the neighbours' states, so its weight in the filled states and at the Fermi level can be too high.", "The remaining notes are on the crystal's structure and ground state.", "Ho is calculated as trivalent, with its 4f electrons held in the core, so their moment and levels are left out. Its PAW file is pslibrary's, regenerated with an added f projector that was set by agreement with VASP.", "r²SCAN can give a metal moments that are too large, or that the real one lacks, and can choose the wrong order."], "values": {"filled_shells": {"Ho 5d": {"electrons_per_atom": 2.5, "centre_eV": -2.61, "lower_mark_eV": -6.3, "upper_mark_eV": -0.5}, "Fe 3d": {"electrons_per_atom": 6.9, "centre_eV": -2.28, "lower_mark_eV": -4.2, "upper_mark_eV": -0.7}, "Al 3p": {"electrons_per_atom": 2.3, "centre_eV": -3.84, "lower_mark_eV": -8.0, "upper_mark_eV": -1.0}}, "states_at_the_fermi_level_per_eV_per_atom": 0.47, "mean_states_per_eV_per_atom_in_ranges_from_the_fermi_level": {"−1.5 to 0 eV": 0.61, "−0.3 to 0 eV": 0.49, "0 to 0.3 eV": 0.49, "0 to 1.5 eV": 0.45}, "shares_at_the_fermi_level_percent": {"Fe 3d": 58, "Al 3p": 24, "Ho 5d": 8, "the rest": 10}, "states_at_the_fermi_level_per_eV_per_atom_of_its_element": {"Ho 5d": 0.51, "Fe 3d": 0.87, "Al 3p": 0.18}}, "structure": {"cell": {"a": 8.696, "c": 4.993}, "sites": [["Ho", "2a", 0, 0, 0], ["Fe", "8f", 0.25, 0.25, 0.25], ["Al", "8i", 0.3411, 0, 0], ["Al", "8j", 0.2781, 0.5, 0]], "relaxed_in": "r²SCAN", "starting_structure": "a calculated one from the Materials Project"}, "ground_state": {"method": "r²SCAN", "program": "our DFT code", "energy_above_hull_meV_per_atom": 0, "magnetic_order_without_4f_moments": "ferromagnetic"}, "notes_on_the_results": {"notes": ["Within 1.5 eV of the Fermi level the density of states, per eV and atom and averaged over about 0.1 eV, is highest (0.83) at −1.35 eV. Within 1.5 eV of the Fermi level it is lowest (0.37) at +0.50 eV."]}, "run_times": {"this_property": ["Our DFT code, r²SCAN single point with density of states (13 atoms, 8×8×8 k-mesh, 15×15×15 k-mesh for the density of states, spin-polarised): 54 s on 16 vCPUs (AMD EPYC)."]}}